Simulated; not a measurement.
{"reaction": "MoCpEt(CO)3 → MoCpEt(CO)2 + CO", "what": "Loss of CO from tricarbonyl(cyclopentadienyl)(ethyl)molybdenum as a neutral molecule, in the gas", "ligands": {"Cp": "cyclopentadienyl", "Et": "ethyl", "CO": "carbonyl"}, "about": "Each species is calculated as one uncharged molecule in vacuum, in its lowest form found, whatever its form in a real solid, liquid or vapour. Molecules are chosen to fill series, and some have never been made.", "series": ["Loss of CO from MoCp(CO)3Z as a neutral molecule, in the gas"], "method": {"program": "The DFT code, in Gaussian basis sets, with all electrons and scalar relativity (X2C).", "structures": "Shapes, conformers and spins were searched with the learned potential OrbMol-v2. The lowest few of each spin were then relaxed in PBE0-D3(BJ), which also gave the harmonic vibrations. That used x2c-TZVPPall on C and H, and the energies' basis on other atoms.", "energies": "Single points on those structures, each with a search for lower electronic states, in x2c-TZVPPall (quadruple zeta from K on) with added diffuse functions, and with no counterpoise correction. Open shells are unrestricted, and so is a singlet where that lowers it. Each species has the spin that is lowest in ωB97M-V, which is the main method. ωB97M(2) is a double hybrid. Its second-order term can fail badly for a partly filled d shell, above all in the first row.", "CCSD(T)": "On restricted Hartree–Fock orbitals, in x2c-TZVPPall, plus MP2's change on going to x2c-QZVPPall with added diffuse functions. Hf to Hg instead have cc-pwCVTZ-PP and cc-pwCVQZ-PP, with core potentials. The valence is correlated, with any shells just under it, and the rest is frozen. It isn't extrapolated to a complete basis.", "thermal_terms": "An ideal gas at 1 bar, of rigid rotors with PBE0-D3(BJ)'s unscaled harmonic vibrations. The entropy of modes under about 100 cm⁻¹ is damped by Grimme's formula. Only one conformer counts, so entropies and free energies of floppy molecules are rough. All the methods share these terms, and the spin–orbit shift.", "charges_and_bond_orders": "Intrinsic charges and spin populations come from the DFT code's own form of intrinsic atomic orbitals, and bond orders are Wiberg–Mayer indices in similar orbitals.", "spin_orbit_coupling": "Its shift is that of self-consistent two-component PBE0, in a triple-zeta basis with spin–orbit core potentials on heavy atoms. A light degenerate radical has its first-order lowering instead, and a free F, Cl or Br atom has its hydride's shift plus that lowering (an atom's from the DFT code's built-in PBE atom)."}, "check_against_measurements": "On 25 measured binding enthalpies of neutral ligands (mostly CO on transition metals, and amines and ethers on group 13), ωB97M-V is off by a mean of 13 kJ/mol (12%), and misses the marks that were set beforehand. Its changes between like molecules are 52% off, and 23 of the 27 clear ones have the right sign. The other methods' mean errors are PBE0-D3(BJ) 14% (a miss), r²SCAN-D4 17% (a miss), ωB97M(2) 27% (a miss), CCSD(T) 9.9% on 18. CCSD(T)'s leaves out 2 cases with a free Cu atom or opposed spins, withheld by a rule made after this check showed that such values can be far off.", "check_of_the_search": "Of 139 random reactions that were searched again, with 2.5 times the effort and other random starts, 0 of 263 species and 2 of 32 saddles came out over 4 kJ/mol lower. The largest fall in a barrier was 41 kJ/mol (13%). The reaction enthalpies moved by a mean of 0.1 kJ/mol (0.04%). That leaves out 1 whose repeat hadn't ended.", "products_less_reactants": {"enthalpy_at_298_K_kJ_per_mol": {"ωB97M-V": 87.4, "PBE0-D3(BJ)": 111.1, "r²SCAN-D4": 120.9, "ωB97M(2)": 93.4, "CCSD(T)": 91.9}, "agreement": "The 5 values agree on its sign. They span 33 kJ/mol, or 38% of ωB97M-V's.", "its_parts_kJ_per_mol": {"ωB97M-V electronic energy": 97.7, "spin–orbit shift": -0.1, "PBE0-D3(BJ) zero-point energy": -11.8, "heating to 298 K": 1.6}, "PBE0-D3(BJ)_entropy_at_298_K_J_per_mol_K": 153, "ωB97M-V_Gibbs_energy_at_1_bar_kJ_per_mol": {"298 K": 42, "500 K": 10, "700 K": -22}, "D3(BJ)_dispersion's_part_of_PBE0's_value_kJ_per_mol": 10.2}, "the_broken_bond_in_PBE0-D3(BJ)": {"ligand": "CO", "distances_Å": {"Mo–C": 1.968}, "bond_order": 0.99, "relaxed_force_constant_N_per_m": 283, "ligand's_intrinsic_charge_e": -0.06, "ligand's_Bader_charge_e": -0.28, "electronic_energy_to_part_the_unrelaxed_fragments_kJ_per_mol": 233, "their_relaxation_afterwards_kJ_per_mol": {"the rest": -109, "the ligand": -3}}, "ceilings_on_the_rate": {"method": "A rough ceiling, as no path was searched: the equilibrium constant, times the rate at which the two products would rejoin if every collision of hard spheres 5 Å across did so, and at most kT/h. A barrier to rejoining, a change of spin or the need to line up makes the real rate lower, perhaps by powers of ten. It's the forward rate alone, in the high-pressure limit, so a small molecule at a reactor's pressure can be far slower, and a surface far faster. The rates aren't checked against measurements, and an error of 10 kJ/mol changes one 8-fold at 300 °C. The methods share their entropies, whose error can be tenfold too, and isn't in the spread.", "200 °C": {"log10_of_the_rate_per_s": {"ωB97M-V": 8.3, "PBE0-D3(BJ)": 5.7, "r²SCAN-D4": 4.7, "ωB97M(2)": 7.7, "CCSD(T)": 7.8}, "spread_across_methods_in_powers_of_ten": 3.7, "in_ωB97M-V": {"set_by": "the products' parting", "ΔH_kJ_per_mol": 86, "log10_of_the_prefactor_of_exp(−ΔH/RT)_per_s": 17.8}}, "300 °C": {"log10_of_the_rate_per_s": {"ωB97M-V": 10.0, "PBE0-D3(BJ)": 7.9, "r²SCAN-D4": 7.0, "ωB97M(2)": 9.5, "CCSD(T)": 9.6}, "spread_across_methods_in_powers_of_ten": 3.0, "in_ωB97M-V": {"set_by": "the products' parting", "ΔH_kJ_per_mol": 85, "log10_of_the_prefactor_of_exp(−ΔH/RT)_per_s": 17.8}}, "400 °C": {"log10_of_the_rate_per_s": {"ωB97M-V": 11.2, "PBE0-D3(BJ)": 9.3, "r²SCAN-D4": 8.6, "ωB97M(2)": 10.7, "CCSD(T)": 10.8}, "spread_across_methods_in_powers_of_ten": 2.6, "in_ωB97M-V": {"set_by": "the products' parting", "ΔH_kJ_per_mol": 84, "log10_of_the_prefactor_of_exp(−ΔH/RT)_per_s": 17.7}}}, "species": [{"species": "MoCpEt(CO)3", "name": "tricarbonyl(cyclopentadienyl)(ethyl)molybdenum", "formula": "C10H10MoO3", "spin": "singlet", "spins_tried": ["singlet", "triplet", "quintet"], "starts_relaxed": {"by the learned potential": 46, "by DFT, until clearly higher": 9}, "in_PBE0-D3(BJ)": {"bonds_to_the_centre": [{"ligand": "Cp", "count": 1, "binds": "by 5 of its 5 possible donor atoms", "distances_Å": {"Mo–C": [2.323, 2.323, 2.357, 2.357, 2.377]}, "sum_of_those_bonds'_orders": 1.19, "ligand's_intrinsic_charge_e": -0.24}, {"ligand": "Et", "count": 1, "distances_Å": {"Mo–C": 2.333}, "bond_order": 0.6, "relaxed_force_constant_N_per_m": 120, "ligand's_intrinsic_charge_e": -0.16}, {"ligand": "CO", "count": 3, "distances_Å": {"Mo–C": 1.968}, "bond_order": 0.99, "relaxed_force_constant_N_per_m": 283, "ligand's_intrinsic_charge_e": -0.06}], "angles_degrees": {"C–Mo–C": [72, 79, 106, 131], "C–Mo–Cp": [111, 119, 126]}, "centre's_charge_e": {"intrinsic": 0.58, "Bader": 1.38}, "dipole_moment_D": 3.92, "highest_filled_level_eV": -6.39, "orbital_gap_eV": 5.13, "zero_point_energy_kJ_per_mol": 462.6, "entropy_at_298_K_J_per_mol_K": 500, "strongest_harmonic_infrared_bands_[cm⁻¹,km/mol]": [[517, 72], [595, 75], [828, 74], [2040, 2048], [2115, 693]], "atoms_Å": "Mo 0.000 0.000 0.000; C -0.529 -1.710 1.564; C -1.496 -0.686 1.688; C -2.196 -0.601 0.458; C -1.653 -1.576 -0.424; C -0.619 -2.259 0.264; H 0.176 -2.006 2.325; H -1.678 -0.088 2.567; H -3.015 0.066 0.241; H -1.987 -1.779 -1.429; H -0.018 -3.064 -0.128; C 3.141 0.905 0.933; C 1.979 -0.016 1.236; H 2.870 1.958 1.022; H 3.961 0.724 1.637; H 3.541 0.753 -0.070; H 2.297 -1.057 1.163; H 1.625 0.148 2.255; C 1.478 -0.340 -1.253; O 2.323 -0.592 -1.984; C 0.274 1.817 0.703; O 0.395 2.864 1.151; C -0.537 1.098 -1.543; O -0.852 1.736 -2.441"}}, {"species": "MoCpEt(CO)2", "name": "dicarbonyl(cyclopentadienyl)(ethyl)molybdenum", "formula": "C9H10MoO2", "spin": "singlet", "spins_tried": ["singlet", "triplet", "quintet"], "starts_relaxed": {"by the learned potential": 74, "by DFT, until clearly higher": 5}, "in_PBE0-D3(BJ)": {"bonds_to_the_centre": [{"ligand": "Cp", "count": 1, "binds": "by 5 of its 5 possible donor atoms", "distances_Å": {"Mo–C": [2.289, 2.308, 2.331, 2.384, 2.394]}, "sum_of_those_bonds'_orders": 1.27, "ligand's_intrinsic_charge_e": -0.26}, {"ligand": "Et", "count": 1, "distances_Å": {"Mo–C": 2.191}, "bond_order": 0.67, "relaxed_force_constant_N_per_m": 182, "ligand's_intrinsic_charge_e": -0.09}, {"ligand": "CO", "count": 1, "distances_Å": {"Mo–C": 1.934}, "bond_order": 1.13, "relaxed_force_constant_N_per_m": 325, "ligand's_intrinsic_charge_e": -0.1}, {"ligand": "CO", "count": 1, "distances_Å": {"Mo–C": 1.951}, "bond_order": 1.16, "relaxed_force_constant_N_per_m": 297, "ligand's_intrinsic_charge_e": -0.12}], "angles_degrees": {"C–Mo–C": [77, 78, 118], "C–Mo–Cp": [120, 122, 123]}, "centre's_charge_e": {"intrinsic": 0.57, "Bader": 1.29}, "dipole_moment_D": 4.3, "highest_filled_level_eV": -5.74, "orbital_gap_eV": 4.66, "zero_point_energy_kJ_per_mol": 437.4, "entropy_at_298_K_J_per_mol_K": 455, "strongest_harmonic_infrared_bands_[cm⁻¹,km/mol]": [[529, 32], [594, 31], [821, 65], [1997, 970], [2062, 1098]], "atoms_Å": "Mo 0.000 0.000 0.000; C 1.753 1.140 1.164; C 0.711 0.910 2.086; C -0.447 1.581 1.621; C -0.112 2.249 0.411; C 1.251 1.963 0.126; H 2.760 0.756 1.236; H 0.778 0.318 2.985; H -1.402 1.614 2.120; H -0.763 2.890 -0.162; H 1.815 2.333 -0.715; C 0.978 -2.188 -0.014; C -0.126 -1.977 0.936; H 1.174 -1.266 -0.748; H 0.796 -2.954 -0.766; H 1.960 -2.317 0.439; H -1.008 -2.588 0.788; H 0.168 -1.940 1.980; C -1.868 -0.435 -0.244; O -2.990 -0.665 -0.371; C -0.217 0.116 -1.936; O -0.384 0.212 -3.071"}}, {"species": "CO", "name": "carbon monoxide", "formula": "CO", "smiles": "[C-]#[O+]", "spin": "singlet"}], "run_times": ["search over shapes, conformers and spins, with the learned potential OrbMol-v2, 3 runs (2 to 24 atoms): 11 to 364 s each on 4 vCPUs (AMD EPYC, Intel Xeon).", "PBE0-D3(BJ) relaxations and vibrations, in the DFT code, 2 runs (22 to 24 atoms): 533 to 1,159 s each on 16 vCPUs (AMD EPYC).", "single points in four functionals, with PBE0's charges and bond orders, in the DFT code, 2 runs (22 to 24 atoms): 148 to 170 s each on 16 vCPUs (AMD EPYC).", "PBE0-D3(BJ) relaxations and vibrations, in the DFT code (2 atoms): 6 s on 4 vCPUs (AMD EPYC).", "single points in four functionals, with PBE0's charges and bond orders, in the DFT code (2 atoms): 9 s on 4 vCPUs (AMD EPYC).", "PBE0 single points without and with spin–orbit coupling, in the DFT code, 2 runs (22 to 24 atoms): 17 to 22 s each on 8 vCPUs (AMD EPYC).", "CCSD(T) in a triple-zeta basis, and MP2 in a quadruple-zeta one, in the DFT code, 2 runs (22 to 24 atoms): 32 to 54 s each on one H200.", "PBE0 single points without and with spin–orbit coupling, in the DFT code (2 atoms): 3 s on 4 vCPUs (AMD EPYC).", "CCSD(T) in a triple-zeta basis, and MP2 in a quadruple-zeta one, in the DFT code (2 atoms): 3 s on 4 vCPUs (AMD EPYC).", "PBE0-D3(BJ) single points of the two unrelaxed fragments, in the DFT code (22 atoms): 31 s on 8 vCPUs (AMD EPYC)."]}